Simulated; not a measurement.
{"property": "adsorption energy", "adsorbate": "HfF4", "adsorbate_name": "hafnium tetrafluoride", "adsorbate_formula": "F4Hf", "surface": "bare W(110)", "series": ["Adsorption of compounds of Hf on bare W(110), changing the ligands", "Adsorption of the compounds MF4 on bare W(110), changing the central atom M", "Adsorption of HfF4 on the close-packed faces of bare metals, changing the metal", "Adsorption of HfF4 on the metals, nitrides and oxides that meet in selective deposition, changing the surface"], "definition": "The energy of the slab with one adsorbate, less those of the relaxed clean slab and the free adsorbate, so that a negative one means binding. It has no zero-point, thermal or spin–orbit term.", "method": "Plane-wave PAW DFT, with a dipole correction and Gaussian smearing of 0.2 eV, extrapolated to none. r²SCAN+rVV10 relaxed the slabs at a cutoff of 570 eV with a Γ-centred 3×3 mesh. rev-vdW-DF2 and vdW-DF2 each relaxed the lowest structure and its references again, with no search of its own (so a looser form may be lower in it) and with the slab scaled to its own lattice, at 510 eV (570 for vdW-DF2). The free adsorbate is in a box, at Γ with 0.01 eV of smearing. The DFT code's cutoffs are the middle of a smooth edge, and its single points have its search for lower electronic states. The slab's runs have no spin.", "slab": "The slab was cut from the bulk crystal, with 4 atomic layers. The lowest 2 are held at the bulk's places. Its cell has 64 W, and one adsorbate on one side, which is 0.88 per nm².", "search": "The learned potential PET-MAD with D3 and another learned potential proposed poses from 208 starts and 48 further moves. DFT took a few steps in 10 trials, and went on to relax 2. The search was for the whole molecule, and didn't look for its reactions, whose products may lie much lower. Starts were put in contact, so a barrier may lie between the gas and a structure here.", "known_errors": "Against 16 measured energies of NH₃ and small organic molecules on Cu, Ag, Au and Pt, r²SCAN+rVV10 failed our check. It missed them by 0.22 eV on average (31% of their mean), always binding too strongly, and changes between like cases by 0.22 eV (42%). The other methods' errors in the energies were 11% in rev-vdW-DF2, 34% in vdW-DF2 and 55% in RPBE (4 cases). None of those adsorbates had F or Hf. Against the RPA on its own structures, on Cu, Ru, Mo and TiN, r²SCAN+rVV10 bound molecules more strongly by 0.42 eV on average (44%, in 38 cases), and atoms and radicals by 0.45 eV (12%, in 17). rev-vdW-DF2 did so by 21% and 13%. In 70 random cases, two searches that were at least as thorough as this one differed by over 0.05 eV in five (by up to 1.2 eV, or about 50%), and in a sixth only one of them found a minimum with the molecule whole. So a lower structure is missed in a few per cent or more. In 25 cases, 1.3 to 2 times the area moved the energy by 0.02 eV on average (1%), and 0.19 at most. On ten metallic faces two more held layers moved CO's and O's energies by 0.06 eV on average (2%), and by 0.13 at most.", "adsorption_energy_eV": {"r²SCAN+rVV10": -2.18, "rev-vdW-DF2": -1.68, "vdW-DF2": -1.24}, "agreement": "The 3 functionals agree on the sign. They span 0.94 eV, or 43% of r²SCAN+rVV10's value.", "log10_of_the_desorption_rate_per_s": {"about": "Only an estimate, which takes the binding energy for the barrier. Its prefactor of 1e16 per second is assumed, and could be off by two or three powers of ten. Each 0.1 eV of error in the energy is about another, and r²SCAN+rVV10 mostly binds too strongly, so the true rate is probably higher, and may lie outside the range. A reaction may come first.", "150 °C": {"r²SCAN+rVV10": -10, "range_over_the_functionals": [-10, 1]}, "300 °C": {"r²SCAN+rVV10": -3, "range_over_the_functionals": [-3, 5]}}, "in_r²SCAN+rVV10": {"geometry": {"about": "A bond here is a distance within 0.4 Å of the sum of two covalent radii, or 0.3 Å with H.", "binding": "Its Hf is bonded to 1 W of the surface; 3 of its F are each bonded to 1 W of the surface.", "bonds_to_the_surface": {"adsorbate Hf (which had bonds to 4 F) to surface W": {"ang": [2.77], "bond_index_ICOBI": [0.64]}, "adsorbate F (which had bonds to 1 Hf) to surface W": {"ang": [2.14, 2.16, 2.16], "bond_index_ICOBI": [0.29, 0.28, 0.28]}}, "height_of_its_lowest_F_over_the_outermost_W_ang": 2.17, "its_most_changed_bonds_free_and_adsorbed_ang": {"Hf–F": [[1.886, 2.056], [1.886, 2.055], [1.886, 2.052], [1.886, 1.898]]}, "largest_move_in_the_slab_but_for_H_ang": {"W": 0.14}, "shortest_distance_to_its_periodic_images_ang": 8.02}, "parts_of_the_energy_eV": {"straining_the_slab": 0.34, "straining_the_adsorbate": 2.93, "joining_the_two_in_those_shapes": -5.45}, "rVV10's_term_within_the_whole_eV": -0.48, "bader_charges_e": {"net_on_the_adsorbate's_atoms": -0.66, "at_its_closest_bonds_before_and_after": {"adsorbate Hf (which had bonds to 4 F)": [2.78, 2.31], "adsorbate F (which had bonds to 1 Hf)": [-0.69, -0.74], "surface W": [-0.06, -0.35]}}, "dipole_of_the_free_adsorbate_debye": 0.01, "work_function_clean_and_covered_eV": [4.99, 5.11], "d_band_centre_of_the_clean_site_from_the_fermi_level_eV": {"W": 0.0}, "vibrations": {"about": "Harmonic and unscaled. The slab is fixed but for atoms bonded to the adsorbate (unless 6.5 or more times as heavy as their partner), so some modes are partly the slab's. The zero-point change is with all of it fixed. The adsorbed list has only modes with over 12% of their kinetic energy on the adsorbate. Modes against the surface are rough, and those under 100 cm⁻¹ aren't listed.", "free_per_cm": [682, 663, 661, 661, 173, 173, 164, 163, 163], "adsorbed_per_cm": [636, 465, 427, 421, 340, 298, 297, 237, 200, 182, 154, 137, 136, 120, 105], "change_of_zero_point_energy_on_adsorption_eV": 0.03}, "other_relaxed_structures": [{"binding": "2 of its F are each bonded to 1 W of the surface; its Hf is bonded to 2 W of the surface.", "closest_bonds": ["adsorbate F (which had bonds to 1 Hf) to surface W, 2.19 Å", "adsorbate F (which had bonds to 1 Hf) to surface W, 2.19 Å"], "energy_from_the_same_zero_eV": -1.69}], "structure": {"about": "In Å, from the slab's nearest atom, with z along the outward normal.", "cell_ang": [[10.951, 0.0, 0.0], [-3.65, 10.325, 0.0], [0.0, 0.0, 28.0]], "adsorbate": ["Hf -1.20 -1.70 2.38", "F 0.68 -2.51 2.23", "F -2.59 -0.19 2.23", "F -0.02 -0.03 2.14", "F -1.89 -2.67 3.85"], "nearest_atoms_of_the_slab": ["W 0.00 0.00 0.00", "W -2.80 -0.06 0.09", "W 0.88 -2.66 0.09", "W -1.90 -2.69 -0.11", "W -0.94 2.56 -0.07", "W 2.73 -0.03 -0.07", "W -5.51 -0.05 -0.05", "W 1.79 -5.21 -0.05", "W -3.68 2.54 -0.04", "W 3.62 -2.62 -0.04", "W 1.81 2.56 -0.06", "W -0.94 -5.22 -0.03", "W -4.61 -2.63 -0.03"]}}, "as_the_other_functionals_relaxed_it": {"rev-vdW-DF2": {"lattice_longer_by_percent": 0.3, "bond_from_its_Hf_to_W_ang": 2.79}, "vdW-DF2": {"lattice_longer_by_percent": 2.7, "bond_from_its_Hf_to_W_ang": 2.87}}, "orbital_levels_from_the_vacuum_eV": {"about": "An empty level within 1.2 eV of the vacuum is left out.", "r²SCAN+rVV10": {"free_adsorbate": {"highest_filled": -10.6, "lowest_empty": -1.22}}}, "runs_below": "They are those on the slab with its adsorbate, and any that ran out of memory. The references' had like inputs, and are left out with their warnings. The first steps were stopped after six on purpose, which the DFT code can call a failure.", "run_times": ["relaxations with a learned potential, and not DFT (69 atoms): 14 s on one shared H100.", "search for poses with the learned potential PET-MAD-S 1.6.0 and D3 (69 atoms): 735 s on 16 vCPUs (AMD EPYC).", "r²SCAN+rVV10 first steps from several poses in the DFT code, 3 runs (69 atoms): 811 to 1,748 s each on 8 vCPUs (AMD EPYC).", "r²SCAN+rVV10 forces at displaced structures, for vibrations, in the DFT code (69 atoms): 6,202 s on 8 vCPUs (AMD EPYC).", "run in the DFT code that needed more memory, 2 runs: 329 to 496 s each on 8 vCPUs (AMD EPYC).", "r²SCAN+rVV10 single point (69 atoms): 549 s on 16 vCPUs (AMD EPYC).", "r²SCAN+rVV10 single point (69 atoms): 376 s on 8 vCPUs (AMD EPYC).", "rev-vdW-DF2 relaxation (69 atoms): 254 s on 8 vCPUs (AMD EPYC).", "rev-vdW-DF2 single point (69 atoms): 100 s on 8 vCPUs (AMD EPYC).", "vdW-DF2 relaxation (69 atoms): 356 s on 8 vCPUs (AMD EPYC).", "vdW-DF2 single point (69 atoms): 77 s on 16 vCPUs (AMD EPYC)."]}